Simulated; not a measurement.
{"formula": "AgInS2", "space_group": "Pna2_1", "property": "point defect", "of": {"defect": "Sr on Ag's site"}, "method": {"name": "r²SCAN supercell at one k-point, searched from several starting structures in PBEsol, corrected for its size, and set against HSE06's band edges", "program": "VASP 6.6.1, with our DFT code for the band edges and the permittivity, and pydefect 0.10.1 for the correction", "known_error": "Twenty donors' levels were 0.15 eV from measured ones on average, but the seven deeper than 0.1 eV were 0.4 off and the worst 1.4; formation energies were 0.5 eV off for Schottky and Frenkel pairs, nearly all in halides, and a like calculation of neutral oxygen vacancies was 0.8 eV off."}, "notes": ["Charges from +1 to −1 were calculated, in a supercell of 48 atoms whose images lie 9.8 Å apart. There, at one mean-value k-point, away from Γ, VASP relaxed eight defect structures with PBEsol, and then, with r²SCAN, the best at each charge that the defect held. A relaxation stops, often at its first step in the second functional, once it is predicted to gain under 4 meV more in the first or 8 meV in the second, and that gain is counted. One that runs out of steps may have up to 50 meV left. The size correction (after Kumagai and Oba) uses a static permittivity of 9.1 to 9.7 by axis.", "Only the nearest neighbours are listed, so longer bonds may be left out.", "The remaining notes are on the crystal's structure and ground state.", "r²SCAN puts Cu's and Ag's filled d levels too high, so such a compound's gap is typically 0.6 to 1.1 eV too narrow, and can close."], "caution": "Some of these results are doubtful; see the notes after them.", "structure": {"cell": {"a": 7.049, "b": 8.297, "c": 6.744}, "sites": [["Ag", "4a", 0.0883, 0.124, 0], ["In", "4a", 0.0771, 0.6258, -0.0046], ["S", "4a", 0.0719, 0.6217, 0.3637], ["S", "4a", 0.0892, 0.1285, 0.3786]], "relaxed_in": "r²SCAN", "starting_structure": "a measured one from the Crystallography Open Database"}, "values": {"stable_charges": null, "transition_levels": null, "formation_energy_with_fermi_level_at_valence_band_top_eV": null, "formation_energy_with_fermi_level_in_mid_gap_eV": null}, "ground_state": {"method": "r²SCAN", "program": "our DFT code", "energy_above_hull_meV_per_atom": 0, "magnetic_order": "none"}, "notes_on_the_results": {"notes": ["The band edges are HSE06's, by our DFT code, 1.6 eV apart. Aligned by the mean electrostatic potential, HSE06's valence-band top lies 0.47 eV below r²SCAN's, and its conduction-band bottom 0.18 eV above r²SCAN's, whose gap is 0.96 eV with the supercell's settings. Unless it is said below, a deep level stays put while those edges move, so its depth changes by that edge's shift.", "The defect's levels aren't settled, since at a charge of −1 the whole cell rearranged. Started from the same rearrangement, the perfect supercell gains nothing that matters in PBEsol, so the rearrangement is the defect's own, and reaches too far for this cell.", "The study goes on without counting those runs of the defect, so none of the numbers below is settled. That leaves no calculated state at a charge of −1, though one there may be stable. It may lie far lower, so any formation energy below may be far too high, and any charge beyond those that were calculated is a guess. As the Fermi level rises through the gap, the defect's charge goes from +1 to 0. (+1/0) is shallow: no deeper state of its electron was found, and a hydrogen-like model with a calculated band mass of 0.16 free-electron masses binds it by roughly 0.024 eV.", "At a charge of +1, it has 4 S at 2.80 to 2.84 Å, where Ag had 4 S at 2.56 Å.", "Formation energy, not settled: 0.68 eV with the Fermi level in mid-gap (−0.12 eV at the valence-band top and 1.46 eV at the conduction-band bottom), under the conditions of growth that favour the defect most, with chemical potentials, counted from the elements at 0 K, of −4.45 eV for Sr and 0.00 eV for Ag, in equilibrium with elemental Ag and solid SrIn₂S₄ from the Materials Project. Where the energy is below zero, the defect would form until it had moved the Fermi level.", "At a charge of −1 at least one starting structure didn't settle, or rearranged the whole cell, and is left out. At a charge of −1 the extra electrons spread widely from each of the search's usual starting structures that settled in PBEsol, whose conduction band lies too low. So four distorted starting structures were relaxed again at a k-point where that band lies 0.40 eV higher. The lowest structure that kept those electrons localised is the best at that charge back at the usual k-point, but its distortion reaches too far for this cell. A DX centre isn't ruled out.", "These further numbers aren't settled. A state at a charge of −1 isn't counted, since the whole cell rearranged. If it is counted, then by r²SCAN's own states, at +1 and −1, the uncounted state at a charge of −1 misses being stable by 0.77 eV.", "Another form of this crystal is 1 meV per atom lower, so this one may be unstable to a distortion that this supercell can't hold."]}, "run_times": {"this_property": ["Our DFT code, r²SCAN single point (16 atoms, 36 k-points): 14 s on 4 vCPUs (AMD EPYC).", "Our DFT code, HSE06 single point (16 atoms, 54 k-points): 3.7 min on 16 vCPUs (AMD EPYC).", "Our DFT code, r²SCAN single point with band energies (16 atoms, 54 k-points, bands at 4 k-points): 22 s on 4 vCPUs (AMD EPYC).", "Our DFT code, r²SCAN DFPT Γ-point phonons, permittivity and Born charges with their ground state (16 atoms, 72 k-points, 294-point k-mesh for the density and further k-points of its own for the field's response): 3.9 min on 16 vCPUs (AMD EPYC).", "pydefect, finite-size charge corrections, 12 runs: 2 to 3 s each on 4 vCPUs (AMD EPYC), summing to 25 s.", "Its runs, timed or not, include those on the perfect crystal, and any on an element, but not those behind its hull of competing phases."]}}